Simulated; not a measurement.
{"formula": "PdAuAl4", "space_group": "P4/mmm", "property": "electric field gradients and quadrupole couplings", "method": {"name": "r²SCAN", "program": "dft", "known_error": "In our tests on 74 crystals, 83 quadrupole couplings of various elements lay typically 10% from the measured ones, and within 25% four times in five, though small ones can be far off."}, "notes": ["Spin–orbit coupling is left out, which can move the gradients at and beside Au. In our tests it moved some heavy elements' by next to nothing, and Bi's in Bi₂Se₃ by over half."], "caution": "Some of these results are doubtful; see the notes after them.", "values": {"sites": null}, "structure": {"cell": {"a": 4.211, "c": 5.973}, "sites": [["Pd", "1a", 0, 0, 0], ["Au", "1d", 0.5, 0.5, 0.5], ["Al", "4i", 0, 0.5, 0.2411]], "relaxed_in": "r²SCAN", "starting_structure": "a calculated one from the Alexandria database"}, "ground_state": {"method": "r²SCAN", "program": "dft", "energy_above_hull_meV_per_atom": 12, "magnetic_order": "none"}, "notes_on_the_results": {"notes": ["The gradients are for atoms at rest. Vzz is the tensor's principal value of largest size, in 10²¹ V/m², and η its asymmetry. C_Q is the size of eQVzz/h, for ¹⁹⁷Au, which has spin 3/2 and Q = +547 mb (Stone, IAEA, INDC(NDS)-0833, 2021). None is given as a value, since a gradient at Au didn't settle.", "The gradient at Au didn't settle, since its Vzz of about −1.79 changes by 0.84 on a coarser mesh of k-points.", "Vzz at other sites: Pd +0.12, Al −0.52 (with η = 0.96, so of unsure sign). Vzz at Pd is unsure, since it changes much with the k-points.", "At another element's site that isn't called unsure, a coarser mesh of k-points may change the gradient by up to a quarter, or by 0.04 × 10²¹ V/m² where it is small."]}, "run_times": {"this_property": ["r²SCAN single point with electric field gradients (6 atoms, 3,600 k-points, 800 eV cutoff): 18 s on 16 vCPUs (AMD EPYC).", "r²SCAN single point with electric field gradients (6 atoms, 1,694 k-points, 800 eV cutoff): 33 s on 4 vCPUs (AMD EPYC).", "Together these used 7.0 vCPU-minutes."]}}